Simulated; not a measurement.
{"formula": "Si", "space_group": "Fd-3m", "property": "infrared spectrum", "method": {"name": "r²SCAN, from the harmonic vibrations at Γ and the Born charges", "program": "dft", "known_error": "In our tests of r²SCAN on 200 measured infrared and Raman lines of 41 crystals, half of the frequencies were within 1.6% and nine in ten within 7%, soft ones worst, but no intensity was compared with a measurement."}, "notes": ["Only a few kinds of bond are examined in naming a mode's motion, so it may also stretch others.", "The remaining notes are on the crystal's structure and ground state.", "A crystal with this formula and space group has been made, but this one began from another, predicted structure, and needn't have the same arrangement of atoms.", "The gap in r²SCAN is typically 20 to 30% too narrow, by our tests."], "caution": "Some of these results are doubtful; see the notes after them.", "values": {"infrared_active_lines": 7, "strongest_line_cm-1": 272, "its_intensity_km_per_mol": 0.36, "total_intensity_km_per_mol": 0.77, "highest_polar_longitudinal_frequency_cm-1": 477, "lines": [{"frequency_cm-1": 124, "symmetry": "T2g", "relative_intensity": null, "raman_active": true}, {"frequency_cm-1": 136, "symmetry": "T1g", "relative_intensity": null, "raman_active": false}, {"frequency_cm-1": 137, "symmetry": "Eg", "relative_intensity": null, "raman_active": true}, {"frequency_cm-1": 154, "symmetry": "T2u", "relative_intensity": null, "raman_active": false}, {"frequency_cm-1": 158, "symmetry": "T1g", "relative_intensity": null, "raman_active": false}, {"frequency_cm-1": 169, "symmetry": "Eu", "relative_intensity": null, "raman_active": false}, {"frequency_cm-1": 178, "symmetry": "T1u", "relative_intensity": 2, "raman_active": false}, {"frequency_cm-1": 179, "symmetry": "T2u", "relative_intensity": null, "raman_active": false}, {"frequency_cm-1": 186, "symmetry": "T1g", "relative_intensity": null, "raman_active": false}, {"frequency_cm-1": 188, "symmetry": "T2g", "relative_intensity": null, "raman_active": true}, {"frequency_cm-1": 191, "symmetry": "A2g", "relative_intensity": null, "raman_active": false}, {"frequency_cm-1": 201, "symmetry": "T1u", "relative_intensity": 14, "raman_active": false}, {"frequency_cm-1": 272, "symmetry": "T1u", "relative_intensity": 100, "raman_active": false}, {"frequency_cm-1": 276, "symmetry": "T2g", "relative_intensity": null, "raman_active": true}, {"frequency_cm-1": 287, "symmetry": "A2u", "relative_intensity": null, "raman_active": false}, {"frequency_cm-1": 299, "symmetry": "Eu", "relative_intensity": null, "raman_active": false}, {"frequency_cm-1": 322, "symmetry": "A1g", "relative_intensity": null, "raman_active": true}, {"frequency_cm-1": 330, "symmetry": "T2g", "relative_intensity": null, "raman_active": true}, {"frequency_cm-1": 364, "symmetry": "Eg", "relative_intensity": null, "raman_active": true}, {"frequency_cm-1": 374, "symmetry": "T2u", "relative_intensity": null, "raman_active": false}, {"frequency_cm-1": 383, "symmetry": "T1u", "relative_intensity": 81, "raman_active": false}, {"frequency_cm-1": 397, "symmetry": "A1g", "relative_intensity": null, "raman_active": true, "motion": "stretches Si–Si"}, {"frequency_cm-1": 400, "symmetry": "A2u", "relative_intensity": null, "raman_active": false}, {"frequency_cm-1": 406, "symmetry": "T2g", "relative_intensity": null, "raman_active": true, "motion": "stretches Si–Si"}, {"frequency_cm-1": 418, "symmetry": "A2u", "relative_intensity": null, "raman_active": false, "motion": "stretches Si–Si"}, {"frequency_cm-1": 424, "symmetry": "T1g", "relative_intensity": null, "raman_active": false, "motion": "stretches Si–Si"}, {"frequency_cm-1": 427, "symmetry": "T1u", "relative_intensity": 17, "raman_active": false, "motion": "stretches Si–Si"}, {"frequency_cm-1": 448, "symmetry": "Eu", "relative_intensity": null, "raman_active": false, "motion": "stretches Si–Si"}, {"frequency_cm-1": 459, "symmetry": "T2u", "relative_intensity": null, "raman_active": false, "motion": "stretches Si–Si"}, {"frequency_cm-1": 459, "symmetry": "A1g", "relative_intensity": null, "raman_active": true, "motion": "stretches Si–Si"}, {"frequency_cm-1": 463, "symmetry": "T1u", "relative_intensity": 1, "raman_active": false, "motion": "stretches Si–Si"}, {"frequency_cm-1": 464, "symmetry": "Eu", "relative_intensity": null, "raman_active": false, "motion": "stretches Si–Si"}, {"frequency_cm-1": 464, "symmetry": "Eg", "relative_intensity": null, "raman_active": true, "motion": "stretches Si–Si"}, {"frequency_cm-1": 469, "symmetry": "T2g", "relative_intensity": null, "raman_active": true, "motion": "stretches Si–Si"}, {"frequency_cm-1": 474, "symmetry": "T2g", "relative_intensity": null, "raman_active": true, "motion": "stretches Si–Si"}, {"frequency_cm-1": 477, "symmetry": "T1u", "relative_intensity": 0, "raman_active": false, "motion": "stretches Si–Si"}, {"frequency_cm-1": 480, "symmetry": "T1g", "relative_intensity": null, "raman_active": false, "motion": "stretches Si–Si"}, {"frequency_cm-1": 480, "symmetry": "A1u", "relative_intensity": null, "raman_active": false, "motion": "stretches Si–Si"}, {"frequency_cm-1": 485, "symmetry": "T2u", "relative_intensity": null, "raman_active": false, "motion": "stretches Si–Si"}, {"frequency_cm-1": 486, "symmetry": "Eg", "relative_intensity": null, "raman_active": true, "motion": "stretches Si–Si"}, {"frequency_cm-1": 488, "symmetry": "T2g", "relative_intensity": null, "raman_active": true, "motion": "stretches Si–Si"}]}, "measured": ["Measured on Si (diamond, Fd-3m): zone-centre LO phonon 520.2 cm⁻¹ (Raman).", "Measured on Si (diamond, Fd-3m): zone-centre LO phonon 15.69 THz.", "Measured on Si (diamond, Fd-3m): zone-centre LO phonon 521 cm⁻¹ (298 K, Raman scattering)."], "structure": {"origin_choice": 2, "cell": {"a": 14.684}, "sites": [["Si", "8a", 0.125, 0.125, 0.125], ["Si", "32e", 0.217, 0.217, 0.217], ["Si", "96g", 0.0675, 0.0675, 0.3705]], "relaxed_in": "r²SCAN", "starting_structure": "a calculated one from the Open Quantum Materials Database"}, "ground_state": {"method": "r²SCAN", "program": "dft", "energy_above_hull_meV_per_atom": 82, "magnetic_order": "none"}, "notes_on_the_results": {"notes": ["By symmetry, the optical modes are 3A1g + 4Eg + 8T2g, seen in Raman spectra alone; 7T1u, seen in infrared spectra alone; and A1u + A2g + 3A2u + 4Eu + 5T1g + 5T2u, seen in neither.", "The second strongest line, at 383 cm⁻¹, is 81% as strong as the strongest, so a small error could make them change places.", "A flat surface's strongest phonon polariton, at which the permittivity is −1, lies at 272 cm⁻¹.", "The lines are at their harmonic, transverse frequencies. Stability away from Γ wasn't calculated. Intensities are areas, averaged over directions and for a mole of the formula as it's written. A relative one has the largest as 100, and is null where symmetry forbids the line.", "The remaining notes are on the crystal's structure and ground state.", "Another structure of this formula, a measured one (COD 4104917) in space group Fd-3m too but with its atoms arranged differently, lies 82 meV per atom below the crystal."]}, "run_times": {"this_property": ["r²SCAN DFPT Γ-point phonons, permittivity and Born charges with their ground state (34 atoms, 3×3×3 k-mesh, further k-points of its own for the field's response): 51 s on 16 vCPUs (AMD EPYC)."]}}